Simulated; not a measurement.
{"formula": "Sr2Cu2ZnAl", "space_group": "Ibam", "property": "plasma frequency and Fermi velocity", "method": {"name": "r²SCAN", "program": "The DFT code and BoltzTraP2 26.3.1", "known_error": "In our tests on 28 metals, its plasma frequencies missed the measured ones by 13% in the median and were mostly too high, most of all in the magnets Fe and FeSn, at 1.7 and 2.6 times the measured."}, "notes": ["BoltzTraP2 interpolated the bands from 2236 irreducible k-points. The sums over the Fermi surface are at 300 K, without spin–orbit coupling. The plasma frequency is Drude's, unscreened. All electrons are taken to have one mean free path λ, which isn't calculated. Correlations that make electrons heavier are left out."], "values": {"plasma_frequency_eV": 4.26, "rms_fermi_velocity_1e5_m_per_s": 5.06, "resistivity_times_mean_free_path_1e-16_ohm_m2": 15.1, "lowest_plasma_frequency_eV": 2.72, "highest_plasma_frequency_eV": 4.9, "resistivity_times_mean_free_path_along_best_axis_1e-16_ohm_m2": 11.7, "resistivity_times_mean_free_path_along_worst_axis_1e-16_ohm_m2": 34.5}, "structure": {"cell": {"a": 6.063, "b": 15.742, "c": 6.022}, "sites": [["Sr", "8j", 0.2447, 0.1614, 0], ["Cu", "8j", 0.2445, 0.4153, 0], ["Zn", "4a", 0, 0, 0.25], ["Al", "4b", 0.5, 0, 0.25]], "relaxed_in": "r²SCAN", "starting_structure": "a calculated one from the Alexandria database"}, "ground_state": {"method": "r²SCAN", "program": "dft", "energy_above_hull_meV_per_atom": 92, "magnetic_order": "none"}, "notes_on_the_results": {"notes": ["The plasma frequency is 4.90 eV along a, 4.78 along c and 2.72 along b, with a root mean square of 4.26. On their own k-mesh, these sums have 0.65 states per eV and atom at the Fermi level.", "The resistivity times λ is 11.7 × 10⁻¹⁶ Ω m² along a, 11.9 along c and 34.5 along b, with a harmonic mean of 15.1."]}, "run_times": {"this_property": ["r²SCAN single point with band energies, 10 runs (12 atoms, 147 k-points): from 12 s (bands at 50 k-points) to 47 s (bands at 1,118 k-points) on 16 vCPUs (AMD EPYC), summing to 5.4 min.", "BoltzTraP2, band interpolation and Boltzmann transport, 5 runs (12 atoms, 6 bands): from 3 s (50 irreducible k-points) to 31 s (2,236 irreducible k-points) on 4 vCPUs (Intel Xeon), summing to 52 s.", "Together these used 89 vCPU-minutes."]}}